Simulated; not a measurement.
{"material": "amorphous Si₆₈B₂₂Mg₁₀ oxynitride with 67% N", "nominal_atomic_percent": {"B": 9.4, "Mg": 4.27, "N": 38.38, "O": 18.9, "Si": 29.05}, "how_its_cells_were_made": "The learned potential PET-MAD-S 1.6 cooled 6 melts of about 96 atoms (starting temperature 3800 to 4100 K) at 100 to 110 K/ps, with its pressure corrected to DFT's, to 45% of their starting temperature, and then to 300 K in a few ps. VASP, in r²SCAN+rVV10 without spin, then relaxed each glass's atoms and volume at 0 K. Springs kept the hot anions from pairing. So fast a quench leaves more disorder than a real glass has, and the composition may really crystallise or unmix.", "caution": "Some of these results are doubtful; see the notes after them.", "cell": "Number 4 of 6. One cell's values scatter about the glass's.", "atoms_in_the_cell": {"B": 9, "Mg": 5, "N": 37, "O": 19, "Si": 28}, "structure": {"method": "A learned potential's quench, last relaxed in r²SCAN+rVV10 by our DFT code.", "cubic_cell_side_angstrom": 10.376, "positions_angstrom": {"B": [[5.71, 0.74, 3.91], [8.39, 5.23, 8.62], [9.1, 7.84, 4.03], [6.11, 5.09, 2.65], [3.83, 8.33, 0.6], [0.02, 8.64, 10.22], [3.96, 10.14, 7.98], [0.97, 6.21, 9.78], [1.28, 4.64, 1.66]], "Mg": [[0.37, 3.33, 9.52], [6.29, 1.6, 1.14], [0.42, 10.03, 2.62], [0.56, 6.66, 7.37], [0.62, 7.18, 2.19]], "N": [[3.96, 7.04, 1.26], [8.38, 2.49, 6.34], [7.17, 0.41, 9.9], [7.9, 5.21, 7.34], [0.06, 8.32, 3.94], [1.28, 5.19, 8.79], [6.98, 4.2, 3.44], [6.9, 0.22, 7.13], [3.75, 9.35, 1.64], [4.26, 1.9, 1.83], [2.49, 8.84, 5.45], [6.74, 7.75, 5.93], [8.69, 6.54, 4.72], [4.3, 3.78, 4.13], [2.74, 4.33, 1.45], [5.94, 4.11, 6.01], [2.53, 1.28, 6.01], [2.72, 7.05, 7.59], [8.15, 8.52, 3.16], [5.21, 4.59, 1.65], [4.38, 0.34, 4.01], [4.58, 9.09, 7.05], [9.3, 0.93, 2.8], [6.29, 1.71, 4.79], [8.65, 5.97, 2.12], [0.99, 2.45, 7.61], [6.27, 6.48, 3.1], [9.23, 9.35, 9.72], [0.85, 7.67, 9.38], [2.37, 9.92, 8.14], [8.89, 4.9, 9.75], [4.4, 6.46, 5.51], [0.01, 3.64, 1.42], [3.21, 4.26, 6.9], [0.69, 5.83, 0.75], [4.61, 0.77, 8.65], [7.01, 7.96, 0.67]], "O": [[2.13, 0.35, 3.32], [1.44, 3.58, 5.09], [8.21, 10.31, 4.95], [2.38, 7.49, 3.26], [6.82, 8.35, 8.49], [4.84, 8.32, 3.89], [9.26, 7.46, 7.2], [9.16, 1.83, 8.72], [10.31, 0.36, 6.81], [0.47, 8.8, 1.11], [10.14, 1.28, 0.42], [3.93, 5.35, 9.48], [1.12, 6.24, 5.35], [3.63, 8.41, 9.67], [6.57, 2.72, 8.31], [1.15, 5.28, 3.01], [9.56, 4.23, 4.28], [7.95, 2.61, 1.14], [6.54, 0.3, 2.84]], "Si": [[6.3, 8.97, 7.1], [2.87, 5.38, 8.23], [6.23, 1.08, 8.5], [7.45, 7.36, 2.09], [9.39, 2.17, 1.66], [2.16, 2.96, 6.39], [7.49, 8.95, 9.85], [1.5, 0.67, 7.25], [5.97, 3.33, 4.49], [7.49, 1.08, 5.81], [3.64, 0.48, 2.44], [9.48, 5.06, 0.93], [3.99, 3.5, 2.36], [2.93, 0.11, 4.84], [3.83, 7.97, 2.68], [2.31, 8.33, 8.75], [8.14, 6.78, 6.33], [4.36, 4.73, 5.67], [5.74, 7.17, 4.6], [3.95, 5.4, 0.76], [7.16, 3.63, 7.08], [9.72, 1.86, 7.21], [8.93, 0.65, 9.85], [1.46, 7.76, 4.62], [8.38, 5.2, 3.68], [8.12, 10.25, 3.32], [0.68, 4.84, 4.46], [3.64, 7.83, 6.36]]}}, "density": {"method": "The volume that VASP's r²SCAN+rVV10 gave after the learned potential's quench.", "known_error": "It was 4% from the measured density (root mean square) in 45 oxide glasses and dense films.", "g_per_cm3": 2.72}, "thermal_conductivity": {"method": "Calculated by the harmonic theory of Allen and Feldman, in r²SCAN+rVV10 without spin, by our plane-wave PAW DFT code. That relaxed the cell's atoms again at its volume, to 0.003 eV/Å, and found its force constants by perturbation theory, at 500 eV and Γ. They were interpolated to 4×4×4 wavevectors, with the long-ranged forces of the Born charges. A mode's diffusivity sums its couplings to the others by the heat flux, and we gave that sum's delta function a Gaussian's standard deviation of 1.8 meV, which is four spacings of the lower half of the modes. The modes have Bose–Einstein statistics, and the structure is frozen at every temperature. Anharmonicity, the long free paths of sound waves, any electrons' heat and a film's interfaces are left out.", "known_error": "It usually reads low, and it failed its check on films. For about 55 bulk oxide glasses at room temperature, it gave a median 0.8 of the measured value, and 0.65 to 1.1 for eight in ten. About a quarter of those were measured as diffusivities, which we multiplied by our own heat capacities. For 19 oxide and nitride films the median was 0.8 too, but that range was 0.5 to 1.6, and it predicted the changes between one laboratory's films no better than assuming none. In–Zn and In–Ga–Zn oxides read 0.45 to 0.75, and no oxide of Hf or Zr could be checked. Other temperatures are nearly unchecked, and the cold values can be much lower still, as Si₃N₄'s was at 100 K.", "at_300_k_w_per_m_k": 1.11, "along_x_y_and_z_at_300_k_w_per_m_k": [1.05, 1.18, 1.11], "by_temperature_w_per_m_k": {"100 K": 0.441, "150 K": 0.683, "200 K": 0.867, "250 K": 1.01, "300 K": 1.11, "400 K": 1.26, "500 K": 1.35, "600 K": 1.41}}, "dielectric_response": {"method": "Perturbation theory in r²SCAN+rVV10 by our DFT code, on a shifted 2×2×2 mesh, with the ions' part from the harmonic modes at Γ. One soft mode can dominate that part in a cell.", "known_error": "These weren't themselves checked against measurements. In 356 oxide cells both constants were a median 2% above those of a method in VASP, whose static constant erred by about 25% against measured oxides. That one was 1.6 to 1.8 times too high for five of nine films with much La or Zr, and only 0.4 to 0.6 of the four highest measured constants, those of Nb₂O₅, SrTa₂O₆, LaLuO₃ and a bismuth borate.", "electronic_dielectric_constant": 3.4, "static_dielectric_constant": 7.58, "mean_born_charges_e": {"B": 2.11, "Mg": 2.07, "N": -2.26, "O": -1.87, "Si": 3.2}}, "notes_on_the_results": {"caution": ["In this cell, as last relaxed in r²SCAN+rVV10 by our DFT code, boron has only two neighbours within 2 Å at 1 of 9 sites. The learned potential's fast quench often leaves such atoms, which a real glass needn't have. In r²SCAN+rVV10, cells with them typically have a harmonic mode at 1,800 to 2,100 cm⁻¹, which cells without them lack."]}, "run_times": ["r²SCAN+rVV10 relaxation, perturbation theory with a field and Allen–Feldman sums in our DFT code (98 atoms): 385 s on 16 vCPUs (AMD EPYC)."]}